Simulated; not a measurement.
{"formula": "Al2GeTe4", "space_group": "I-4", "property": "Pockels effect", "method": {"name": "r²SCAN perturbation theory for χ⁽²⁾, the Raman tensors and the Born charges, and r²SCAN+rVV10 finite displacements for the vibrations at Γ, in a clamped cell at 0 K and at low optical frequency", "program": "The DFT code, with our own scripts for combining those by Veithen, Gonze and Ghosez's formula", "known_error": "In our tests on three crystals whose gaps in r²SCAN are under 1.5 eV, CdSe's r was 0.9 times the measured one, GaAs's 1.4 times, and CuCl's had the wrong sign."}, "notes": ["r is in Voigt's notation, with x, y and z along a, b and c. Symmetry gives the entries that aren't listed, and all change sign in the inverted crystal.", "Each largest value is over all polarisations of the light and directions of the field. The field's sense, which isn't given, is the one that makes r positive, and its parts' signs follow that.", "A field E changes the refractive index n by −n³rE/2.", "The values leave out spin–orbit coupling.", "The remaining notes are on the crystal's structure and ground state.", "Without spin–orbit coupling, a narrow gap in r²SCAN+rVV10 of a compound of Sb, Te, Hg or Tl can be too wide as well as too narrow."], "caution": "The crystal's structure or ground state is in some doubt; see the notes after the results.", "structure": {"cell": {"a": 6.385, "c": 11.414}, "sites": [["Al", "2a", 0, 0, 0], ["Al", "2c", 0, 0.5, 0.25], ["Ge", "2b", 0, 0, 0.5], ["Te", "8g", 0.2257, 0.2365, 0.8604]], "relaxed_in": "r²SCAN+rVV10", "starting_structure": "a calculated one from the Open Quantum Materials Database"}, "values": {"largest_r_pm_per_V": 2.23, "largest_n3r_pm_per_V": 60.7, "largest_n3r_over_the_permittivity_along_the_field_pm_per_V": 4.65, "of_the_largest_r": {"light_polarised": "at θ = 47° from z and φ = −16° from x", "field": "at θ = 73° from z and φ = 54° from x", "electrons_part_pm_per_V": 0.69, "ions_part_pm_per_V": 1.55, "clamped_permittivity_along_the_field": 13.6, "vibrations_that_give_most": [{"frequency_cm-1": 45, "part_pm_per_V": 1.87, "kinetic_energy": "90% on Te"}]}, "of_the_largest_n3r_over_the_permittivity": {"light_polarised": "at θ = 56° from z and φ = −15° from x", "field": "at θ = 52° from z and φ = 54° from x", "refractive_index": 3.038, "r_pm_per_V": 2.07, "electrons_part_pm_per_V": 0.74, "ions_part_pm_per_V": 1.33, "clamped_permittivity_along_the_field": 12.5, "vibrations_that_give_most": [{"frequency_cm-1": 45, "part_pm_per_V": 1.43, "kinetic_energy": "90% on Te"}]}, "r_pm_per_V": {"r51": -1.67, "r41": -1.35, "r13": -1.03, "r63": 0.62}, "electrons_parts_pm_per_V": {"r51": -0.91, "r41": 0.17, "r13": -0.74, "r63": 0.14}, "ions_parts_pm_per_V": {"r51": -0.76, "r41": -1.52, "r13": -0.29, "r63": 0.48}, "refractive_indices_for_light_polarised": {"across c": 3.144, "along c": 2.838}}, "ground_state": {"method": "r²SCAN+rVV10", "program": "dft", "energy_above_hull_meV_per_atom": 98, "magnetic_order": "none"}, "notes_on_the_results": {"notes": ["The electrons' response keeps r²SCAN's own gap, which is about 0.6 eV on its k-mesh, though a mesh can miss the band edges. The cell is clamped, as above its acoustic resonances, so the part that a piezoelectric strain adds is left out.", "The product n³r is largest for about the same light and field as r.", "The remaining notes are on the crystal's structure and ground state.", "In a separate calculation of its elastic constants at 0 K, a strain lowered the structure's energy, so it came out mechanically unstable. These values are for it undistorted."]}, "run_times": {"this_property": ["r²SCAN DFPT Raman tensors and χ⁽²⁾ with their ground state (7 atoms, 4×4×4 k-mesh, 6×6×6 k-mesh for the density and further k-points of its own for the field's response): 4.0 min on 16 vCPUs (Intel Xeon).", "r²SCAN+rVV10 finite-difference Γ-point phonons with their ground state (7 atoms, 75 k-points): 23 s on 16 vCPUs (AMD EPYC).", "r²SCAN DFPT permittivity and Born charges with their ground state (7 atoms, 75 k-points, further k-points of its own for the field's response): 19 s on 16 vCPUs (Intel Xeon).", "Together these used 75 vCPU-minutes."]}}